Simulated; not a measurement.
{"formula": "AgNiTiS3", "space_group": "P2_1/m", "property": "orbital make-up of the electronic states", "method": {"name": "r²SCAN, with Löwdin's projections of the states", "program": "our DFT code", "known_error": "In our tests on 61 crystals, our DFT code and VASP agreed within 0.05 eV on a centre and 1 point on a share nine times in ten, but another choice of orbitals often changes a share by 10 to 60% of itself, and typically moves a centre by 0.1 eV, or by 0.3 for an early metal's d and 0.7 for a metal's p."}, "notes": ["Our DFT code projects the states on free atoms' orbitals, made orthogonal by Löwdin's method, and our own script averages over energy, so counts and shares are approximate.", "A shell's centre is the mean energy of the middle 80% of its filled states, over all its element's atoms, and its marks are the means around their 10% and 90% points. Its count includes its share of the bonds, so a formally empty shell has one too.", "Energies are from the Fermi level, and states are counted down to −12 eV, or −17 for Ti 3d and S 3p. A shell may have gaps between its marks, so its centre is a mean and needn't be a level. Weight in a distant band can pull a mark far out, and the centre too.", "Densities of states are of both spins, and are converged to about 5%, except beside narrow peaks and in dips. Those at the Fermi level are averaged over about 0.1 eV, so beside a steep edge they take in its tail.", "The rest of the states lies in shells that aren't named, such as most elements' outer s, or in no orbital, as between the atoms. Most metals' empty p shells aren't projected on, so their neighbours' counts and shares take in part of that weight.", "The remaining notes are on the crystal's structure and ground state.", "Without a U, r²SCAN can turn an insulating sulfide or selenide with moments into a metal, as r²SCAN did GaV₄S₈ in our tests, though most such metals had no gap in HSE06 either.", "r²SCAN can give a metal moments that are too large, or that the real one lacks, and can choose the wrong order."], "caution": "The crystal's structure or ground state is in some doubt; see the notes after the results.", "structure": {"cell": {"a": 7.764, "b": 3.454, "c": 8.391, "beta": 106.67}, "sites": [["Ag", "2e", 0.1193, 0.25, 0.139], ["Ni", "2e", 0.4234, 0.25, 0.8913], ["Ti", "2e", 0.8032, 0.25, 0.3387], ["S", "2e", 0.3881, 0.25, 0.6233], ["S", "2e", 0.7211, 0.25, 0.0338], ["S", "2e", 0.9534, 0.25, 0.6498]], "relaxed_in": "r²SCAN", "starting_structure": "a calculated one from the Alexandria database"}, "values": {"filled_shells": {"Ag 4d": {"electrons_per_atom": 9.8, "centre_eV": -4.04, "lower_mark_eV": -5.3, "upper_mark_eV": -2.7}, "Ni 3d": {"electrons_per_atom": 8.7, "centre_eV": -2.14, "lower_mark_eV": -4.5, "upper_mark_eV": -0.6}, "Ti 3d": {"electrons_per_atom": 2.7, "centre_eV": -3.01, "lower_mark_eV": null, "upper_mark_eV": -0.7}, "S 3p": {"electrons_per_atom": 4.7, "centre_eV": -3.79, "lower_mark_eV": -6.1, "upper_mark_eV": -1.1}}, "states_at_the_fermi_level_per_eV_per_atom": 0.45, "mean_states_per_eV_per_atom_in_ranges_from_the_fermi_level": {"−1.5 to 0 eV": 0.72, "−0.3 to 0 eV": 0.45, "0 to 0.3 eV": 0.39, "0 to 1.5 eV": 0.46}, "shares_at_the_fermi_level_percent": {"Ni 3d": 52, "S 3p": 27, "Ti 3d": 12, "Ag 4d": 2, "the rest": 7}, "states_at_the_fermi_level_per_eV_per_atom_of_its_element": {"Ag 4d": 0.061, "Ni 3d": 1.39, "Ti 3d": 0.31, "S 3p": 0.24}}, "ground_state": {"method": "r²SCAN", "program": "our DFT code", "energy_above_hull_meV_per_atom": 84, "magnetic_order": "ferromagnetic", "kind_of_order_is_decided_in_this_method": false}, "notes_on_the_results": {"notes": ["Part of Ti 3d lies far down, among the s bands, which pull its lower mark down to −7.9 eV, so that isn't given as a value.", "Within 1.5 eV of the Fermi level the density of states, per eV and atom and averaged over about 0.1 eV, is highest (0.98) at −1.20 eV. Within 1.5 eV of the Fermi level it is lowest (0.059) at +0.50 eV.", "The remaining notes are on the crystal's structure and ground state.", "Started from a learned potential's guess instead, DFT relaxes the crystal into another form, with space group P2_1/m and 20.78 Å³ per atom, which is 25 meV per atom lower, and which the energy above the hull doesn't count.", "The magnetic order is undecided, since the lowest states are too close to rank with confidence."]}, "run_times": {"this_property": ["Our DFT code, r²SCAN single point with density of states (12 atoms, 250 k-points, 1,368-point k-mesh for the density of states, spin-polarised): 2.0 min on 16 vCPUs (AMD EPYC)."]}}